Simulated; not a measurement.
{"formula": "Tl2Ca3Br8", "space_group": "C2/m", "property": "relaxed structure and formation energy", "method": {"name": "r²SCAN+rVV10", "program": "our DFT code"}, "notes": ["A learned potential took the relaxation's first steps, and DFT finished it. No distortion of lower symmetry was looked for, except any that an order of spins or orbitals brings, so the crystal may be unstable against one.", "The values with spin–orbit coupling rest on a further run, with no atom moved. All the others leave it out. In our tests on six compounds, our DFT code and VASP differed by 0.01 eV per atom on average in the coupling's effect on the formation energy.", "The hull is built from a list of measured and predicted phases of these elements, in the same method. Most of those were relaxed by a learned potential and then loosely by DFT, which in a few left the potential's cell as it was.", "Without spin–orbit coupling, which lowers free atoms of Tl, Pb, Bi and Po, the cohesive energy is too high.", "A label such as Ca1 counts that element's sites, in the structure's order.", "The formation energy is relative to hcp Tl, fcc Ca and solid Br₂.", "Our list of phases has no other structure of this formula, so none was compared.", "Without spin–orbit coupling, the gap in r²SCAN+rVV10 of a halide of Tl or Pb is typically about 10% too narrow.", "With spin–orbit coupling a gap in r²SCAN+rVV10 is usually too narrow, so it needn't be nearer the real one than the gap without."], "values": {"formation_energy_eV_per_atom": -1.864, "energy_above_hull_meV_per_atom": 40, "cohesive_energy_eV_per_atom": 3.65, "band_gap_eV": 4.54, "gap_is_direct": false, "least_direct_gap_eV": 4.57, "density_g_per_cm3": 4.14, "volume_Å3_per_atom": 36.08, "magnetic_order": "none", "formation_energy_with_spin_orbit_eV_per_atom": -1.833, "band_gap_with_spin_orbit_eV": 4.07, "least_direct_gap_with_spin_orbit_eV": 4.1, "dimensions_of_bonding": 3, "is_polar": false, "nearest_neighbours_Å": {"Ca–Br": 2.85, "Tl–Br": 3.23}, "neighbours": {"Tl": "6 Br (3 at 3.23, 2 at 3.37 and 1 at 3.41 Å) [TlBr₆ trigonal prism]", "Ca1": "6 Br (4 at 2.86 and 2 at 2.91 Å) [CaBr₆ octahedron, angles 86 to 94°]", "Ca2": "6 Br (2 at 2.85, 2 at 2.89 and 2 at 2.96 Å) [CaBr₆ octahedron, angles 84 to 97°]", "Br1": "3 Ca (1 at 2.91 and 2 at 2.96 Å) and 1 Tl at 3.41 Å", "Br2": "2 Ca at 2.85 Å (92° apart) and 1 Tl at 3.23 Å", "Br3": "2 Ca at 2.86 and 2.89 Å (96° apart) and 2 Tl at 3.23 and 3.37 Å"}, "lowest_mixture_of_other_formulas": [{"formula": "TlCaBr3", "space_group": "Cmcm", "share_of_atoms": 0.769, "formation_energy_eV_per_atom": -1.785, "structure_is_from": "the Materials Project"}, {"formula": "CaBr2", "space_group": "R-3m", "share_of_atoms": 0.231, "formation_energy_eV_per_atom": -2.298, "structure_is_from": "Alexandria"}], "energy_above_that_mixture_meV_per_atom": 40}, "structure": {"cell": {"a": 15.843, "b": 8.475, "c": 7.357, "beta": 108.24}, "sites": [["Tl", "4i", 0.2665, 0, 0.8362], ["Ca", "2a", 0, 0, 0], ["Ca", "4h", 0, 0.2586, 0.5], ["Br", "4i", 0.1042, 0, 0.4037], ["Br", "4i", 0.3836, 0, 0.5469], ["Br", "8j", 0.1063, 0.2356, 0.897]], "relaxed_in": "r²SCAN+rVV10", "before_relaxation": {"source": "a calculated one from the Alexandria database", "space_group": "C2/m", "cell": {"a": 16.141, "b": 8.697, "c": 7.49, "beta": 108.16}, "sites": [["Tl", "4i", 0.2711, 0, 0.8403], ["Ca", "2a", 0, 0, 0], ["Ca", "4h", 0, 0.2577, 0.5], ["Br", "4i", 0.1016, 0, 0.4024], ["Br", "4i", 0.3885, 0, 0.5529], ["Br", "8j", 0.1065, 0.2295, 0.8933]]}}, "notes_on_the_results": {"notes": ["Through its 6 Br, Tl shares edges with 2 Tl and 3 Ca, and corners with 7 Ca. Through its 6 Br, Ca1 shares edges with 2 Tl and 4 Ca, and corners with 6 Tl. Through its 6 Br, Ca2 shares edges with 2 Tl and 4 Ca, and corners with 4 Tl.", "The CaBr₂ in the mixture lies 7 meV per atom below a measured form, which is in space group Pnnm (COD 4031227).", "The relaxed crystal is itself among the listed phases, one from Alexandria.", "No moments survive from a start with parallel spins.", "The band gap is indirect, from a point near k = (1, 0.31, 0) to the zone-boundary point k = (1, 0, 0). At their nearest, the two edges' k-points lie 0.23 Å⁻¹ apart. The least direct gap lies at the zone-boundary point k = (1, 0, 0). Here k is in the reciprocal axes of the conventional cell."], "on_the_method": {"known_error": "On compounds with a large volume per atom in our tests, it missed measured formation enthalpies by 0.06 eV per atom and volumes by 1.7% on average. Its competing phases and elements may have used any of our builds. Put on one zero, their energies agreed within 0.13 meV per atom in nine of ten, but about one magnetic run in fifty ended in another state."}}, "run_times": {"relaxation_and_ground_state": ["The learned potential PET-MAD, first guess at the structure, which DFT may not use (13 atoms): 13 s on 4 vCPUs (Intel Xeon).", "Our DFT code, r²SCAN+rVV10 single point, 2 runs (13 atoms): 6 s (16 k-points) and 19 s (24 k-points, spin-polarised) on 4 vCPUs.", "Our DFT code, r²SCAN+rVV10 relaxation, 2 runs (13 atoms): 10 s (24 k-points, 7 steps) and 11 s (100 k-points, 2 steps) on 16 vCPUs (Intel Xeon).", "Our DFT code, r²SCAN+rVV10 single point with band energies (13 atoms, 24 k-points, bands at 66 k-points): 17 s on 16 vCPUs (Intel Xeon).", "Our DFT code, r²SCAN+rVV10 single point with band energies (13 atoms, 24 k-points, bands at 14 k-points): 9 s on 4 vCPUs (AMD EPYC).", "Our DFT code, r²SCAN+rVV10+SOC single point with band energies, 2 runs (13 atoms, 16 k-points): 7 s (bands at 10 k-points) and 10 s (with a search for the band edges over many further k-points) on 16 vCPUs (AMD EPYC).", "Together these used 18 vCPU-minutes."]}}